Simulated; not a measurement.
{"formula": "MgCoRh2N", "space_group": "P4/mmm", "property": "orbital make-up of the electronic states", "method": {"name": "r²SCAN, with Löwdin's projections of the states", "program": "our DFT code", "known_error": "In our tests on 61 crystals, our DFT code and VASP agreed within 0.05 eV on a centre and 1 point on a share nine times in ten, but another choice of orbitals often changes a share by 10 to 60% of itself, and typically moves a centre by 0.1 eV, or by 0.3 for an early metal's d and 0.7 for a metal's p."}, "notes": ["Our DFT code projects the states on free atoms' orbitals, made orthogonal by Löwdin's method, and our own script averages over energy, so counts and shares are approximate.", "A shell's centre is the mean energy of the middle 80% of its filled states, over all its element's atoms, and its marks are the means around their 10% and 90% points. Its count includes its share of the bonds, so a formally empty shell has one too.", "What a shell has below the lowest energy that is counted, as in the 2s bands of N, O and F, is left out, so its count can be short.", "Energies are from the Fermi level, and states are counted down to −12 eV. A shell may have gaps between its marks, so its centre is a mean and needn't be a level. Weight in a distant band can pull a mark far out, and the centre too.", "Densities of states are of both spins, and are converged to about 5%, except beside narrow peaks and in dips. Those at the Fermi level are averaged over about 0.1 eV, so beside a steep edge they take in its tail.", "The rest of the states lies in shells that aren't named, such as most elements' outer s, or in no orbital, as between the atoms. Most metals' empty p shells aren't projected on, so their neighbours' counts and shares take in part of that weight.", "The remaining notes are on the crystal's structure and ground state.", "r²SCAN can give a metal moments that are too large, or that the real one lacks, and can choose the wrong order."], "caution": "The crystal's structure or ground state is in some doubt; see the notes after the results.", "structure": {"cell": {"a": 4.089, "c": 3.721}, "sites": [["Mg", "1a", 0, 0, 0], ["Co", "1c", 0.5, 0.5, 0], ["Rh", "2e", 0, 0.5, 0.5], ["N", "1d", 0.5, 0.5, 0.5]], "relaxed_in": "r²SCAN", "starting_structure": "a calculated one from the Alexandria database"}, "values": {"filled_shells": {"Co 3d": {"electrons_per_atom": 7.7, "centre_eV": -2.64, "lower_mark_eV": -5.2, "upper_mark_eV": -0.8}, "Rh 4d": {"electrons_per_atom": 8.3, "centre_eV": -2.77, "lower_mark_eV": -5.7, "upper_mark_eV": -1.0}, "N 2p": {"electrons_per_atom": 4.1, "centre_eV": -7.07, "lower_mark_eV": -8.6, "upper_mark_eV": -3.3}}, "states_at_the_fermi_level_per_eV_per_atom": 0.55, "mean_states_per_eV_per_atom_in_ranges_from_the_fermi_level": {"−1.5 to 0 eV": 0.81, "−0.3 to 0 eV": 0.52, "0 to 0.3 eV": 0.68, "0 to 1.5 eV": 0.54}, "shares_at_the_fermi_level_percent": {"Rh 4d": 65, "Co 3d": 18, "N 2p": 9, "the rest": 8}, "states_at_the_fermi_level_per_eV_per_atom_of_its_element": {"Co 3d": 0.49, "Rh 4d": 0.9, "N 2p": 0.25}}, "ground_state": {"method": "r²SCAN", "program": "our DFT code", "energy_above_hull_meV_per_atom": 144, "magnetic_order": "antiferromagnetic", "kind_of_order_is_decided_in_this_method": false}, "notes_on_the_results": {"notes": ["Within 1.5 eV of the Fermi level the density of states, per eV and atom and averaged over about 0.1 eV, is highest (1.39) at the lower end of that range. Within 1.5 eV of the Fermi level it is lowest (0.17) at the upper end of that range.", "The remaining notes are on the crystal's structure and ground state.", "The magnetic order is undecided, since the lowest states are too close to rank with confidence.", "In its magnetic order, a distortion strains the crystal by up to 0.3%, which is averaged out in the structure that is given."]}, "run_times": {"this_property": ["Our DFT code, r²SCAN single point with density of states (10 atoms, 450 k-points, 2,304-point k-mesh for the density of states, spin-polarised): 44 s on 16 vCPUs (Intel Xeon)."]}}